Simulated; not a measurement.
{"fragment": "CH2CNHC", "formula": "C3H3N", "face": "Co(0001)", "about": "Part of a network of reactions for the thermal atomic layer deposition of Co on itself. The slab was cut from the crystal at rev-vdW-DF2's lattice (a = 2.478, c = 4.003 Å), and is 6.0 Å thick, with its lowest 50% of atoms held. It's a magnet in rev-vdW-DF2, with up to 1.7 μB on an atom, and the learned potentials that proposed its structures take no spin. In rev-vdW-DF2's tests of this slab with Cl, CO and an adatom, a finer k-mesh than the energies' moved an energy of adsorption by up to 0.02 eV (1.2%), a wider cell (where the site was the same) by 0.01 eV (0.7%), and more held layers by 0.02 eV (0.9%), where the percentages are of those energies' mean size. r²SCAN+rVV10 makes the clean slab a stronger magnet than rev-vdW-DF2 does (1.80 μB an atom against 1.67), and can stand apart on it: counted from CH₄ and H₂, it puts a C atom 0.67 eV higher, against at most 0.13 on the pure metals without spin.", "method": "Plane-wave PAW DFT. rev-vdW-DF2 made the structures and vibrations, from starts that learned potentials proposed, and r²SCAN+rVV10, optB88-vdW and RPBE are single points on those structures. optB88-vdW is close kin to rev-vdW-DF2, so their agreement shows little, and RPBE has no dispersion, so it binds large fragments too weakly. A star marks what is adsorbed. Each fragment is alone in its cell on a clean face, where a film that grows is crowded and rough. Energies are electronic, with no zero-point energy unless they say so. The slab is Co64, with its lowest 32 atoms held, in a cell of 0.85 nm² by 22.5 Å, with a dipole correction. Its k-mesh is 2×2 shifted for structures and 3×3 shifted for energies, which are extrapolated from a Gaussian smearing of 0.2 eV. Each energy had a search for lower electronic states. rev-vdW-DF2's also tested for a magnet, and the other methods have spin only where it found one. Free molecules and solids were relaxed in rev-vdW-DF2 too, in cells and meshes of their own, and each method has one cutoff for them and the slab. Atoms count as bonded within 1.22 times the sum of their covalent radii plus 0.1 Å, and hollows of different stacking aren't told apart. Wavenumbers are with the slab held still, so by the reduced mass the stretch of a bond to one of its atoms is too low, by up to about half where that atom is much the lighter.", "search": "The learned potential PET-MAD relaxed 112 starts, which were made by docking it at random sites. It then tried 64 changes to the lowest. Another learned potential relaxed 144 more starts. DFT relaxed 2 of the proposed structures.", "known_errors": ["Against 9 binding energies of H, O and small molecules on Ru, Rh and Ir, derived from measurements, the mean absolute error was 0.33 eV (29% of the mean size) in rev-vdW-DF2, 0.49 (43%) in r²SCAN+rVV10, 0.33 (29%) in optB88-vdW and 0.29 (25%) in RPBE. In rev-vdW-DF2, all of them were too strong. RPBE's error is mostly that of NH₃ and two alkanes, which it binds too weakly or not at all. In rev-vdW-DF2, 7 differences between them of over 0.2 eV (0.61 on average) were 25% off, and 100% had the right sign. So rev-vdW-DF2 missed our pass mark (0.2 eV and 25%, with differences under 50% off and 85% right in sign). Trends between faces are barely tested. No measured case had a halogen, a precursor or a large ligand, or was on Mo or a compound.", "A random 75 early fragments were searched again, about three times as hard and from another seed. In rev-vdW-DF2 that found a state over 0.1 eV lower (3% of a mean formation energy) in 6 of them, by at most 0.8 eV. The larger ones among them had had about 50 to 65 starts on PET-MAD, where later ones have 112."], "first_starts_that_became_something_else_on_PET-MAD": {"CH2C* + CNH*": 4, "CH2C(C)NH*": 1, "CHCNHC* + H*": 1, "CH2CNC* + H*": 1}, "formation_energy_eV": {"reaction": "3 CH4(g) + NH3(g) → CH2CNHC* + 6 H2(g)", "rev-vdW-DF2": 4.13, "r²SCAN+rVV10": 5.01, "optB88-vdW": 4.23, "RPBE": 5.84, "range": "1.71 eV, 36% of their mean size (0.88 eV without RPBE)", "signs": "agree"}, "in_rev-vdW-DF2": {"bonded": "C to 3 Co (×2); N to 1 Co; C to 1 Co", "bonds_to_the_slab_Å": {"C1–Co(s)": [1.84, 1.85, 1.93], "N2–Co(s)": [2.09], "C4–Co(s)": [1.92, 2.24, 2.27], "C5–Co(s)": [2.1]}, "own_bonds_Å": {"C1–N2": 1.4, "N2–H3": 1.03, "N2–C4": 1.43, "C4–C5": 1.42, "C5–H6": 1.09, "C5–H7": 1.1}, "bader_charge_e": -0.85, "bader_charges_e": {"C1": -0.11, "N2": -1.09, "H3": 0.4, "C4": 0.05, "C5": -0.16, "H6": 0.04, "H7": 0.02}, "work_function_eV": {"clean": 5.21, "with_it": 4.48}, "d_band_centre_of_the_bonded_atoms_when_clean_eV": -1.39, "moment_of_the_cell_μB": {"clean": 106.89, "with_it": 104.06}, "largest_move_of_a_slab_atom_Å": 0.12, "wavenumbers_cm-1": "160 190 250 275 378 405 451 516 612 628 661 832 875 1040 1122 1212 1340 1417 2961 3063 3305", "poses_and_their_eV_above_it_on_the_structures_mesh": [["C to 3 Co (×2); N to 1 Co; C to 1 Co", 0.0], ["C to 3 Co (×2); N to 1 Co; C to 1 Co", 0.11]], "structure_Å": "C1 0.00 0.00 1.17; N2 0.29 1.10 1.97; H3 -0.36 1.41 2.70; C4 1.38 1.94 1.59; C5 1.45 3.24 2.16; H6 2.43 3.67 2.39; H7 0.65 3.57 2.84; Co(s) 1.22 -0.76 0.02; Co(s) -0.13 1.49 -0.04; Co(s) -1.34 -0.73 0.11; Co(s) 2.44 1.40 0.08; Co(s) 1.16 3.60 0.11"}, "run_times": ["a search for a fragment's poses with the learned potential PET-MAD (71 atoms): 405 s on 16 vCPUs (AMD EPYC).", "relaxations with a learned potential, and not DFT (71 atoms): 21 s on one shared H100.", "rev-vdW-DF2 relaxation of a slab, 3 runs (64 to 71 atoms): 82 to 636 s each on 16 vCPUs (Intel Xeon).", "rev-vdW-DF2 single point on a slab, with a search for lower electronic states, 3 runs (64 to 71 atoms): 138 to 294 s each on 16 vCPUs (AMD EPYC, Intel Xeon).", "r²SCAN+rVV10 single point on a slab, with a search for lower electronic states, 2 runs (64 to 71 atoms): 241 to 1,010 s each on 16 vCPUs (AMD EPYC, Intel Xeon).", "optB88-vdW single point on a slab, with a search for lower electronic states, 2 runs (64 to 71 atoms): 277 to 281 s each on 16 vCPUs (Intel Xeon).", "RPBE single point on a slab, with a search for lower electronic states, 2 runs (64 to 71 atoms): 124 s each on 16 vCPUs (AMD EPYC).", "rev-vdW-DF2 force constants of an adsorbate by finite differences in the DFT code, 2 runs (71 atoms): 341 to 1,019 s each on 16 vCPUs (AMD EPYC, Intel Xeon)."]}